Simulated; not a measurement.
{"formula": "Sc2HfAu3", "space_group": "Cmmm", "property": "electric field gradients and quadrupole couplings", "method": {"name": "r²SCAN", "program": "dft", "known_error": "These runs use's own PAW data, which differ from the ground state's."}, "notes": ["The gradients are for atoms at rest. Vzz is the tensor's principal value of largest size. A coupling is the size of eQVzz/h, for the isotope's tabulated quadrupole moment Q (Stone, IAEA, INDC(NDS)-0833, 2021). A site's number counts its element's sites in the structure's order.", "Spin–orbit coupling is left out, which can move the gradients at and beside Hf and Au. In our tests it moved some heavy elements' by next to nothing, and Bi's in Bi₂Se₃ by over half."], "caution": "Some of these results are doubtful; see the notes after them.", "values": {"sites": {"Sc": {"Vzz_1e21_V_per_m2": 0.41, "asymmetry": 0.87, "isotope": "45Sc", "quadrupole_coupling_size_MHz": 2.18, "highest_NQR_line_MHz": 0.43}, "Hf": {"Vzz_1e21_V_per_m2": -5.58, "asymmetry": 0.49, "isotope": "177Hf", "quadrupole_coupling_size_MHz": 455, "highest_NQR_line_MHz": 95.0}, "Au1": {"Vzz_1e21_V_per_m2": -5.1, "asymmetry": 0.73, "Vzz_axis": "along a", "isotope": "197Au", "quadrupole_coupling_size_MHz": 67.5, "highest_NQR_line_MHz": 36.6}, "Au2": {"Vzz_1e21_V_per_m2": 2.69, "asymmetry": 0.62, "Vzz_axis": "along a", "isotope": "197Au", "quadrupole_coupling_size_MHz": 35.6, "highest_NQR_line_MHz": 18.9}}}, "structure": {"cell": {"a": 4.801, "b": 14.408, "c": 3.37}, "sites": [["Sc", "4i", 0, 0.3312, 0], ["Hf", "2a", 0, 0, 0], ["Au", "2c", 0.5, 0, 0.5], ["Au", "4j", 0, 0.1629, 0.5]], "relaxed_in": "r²SCAN", "starting_structure": "a calculated one from the Alexandria database"}, "ground_state": {"method": "r²SCAN", "program": "dft", "energy_above_hull_meV_per_atom": 60, "magnetic_order": "none"}, "notes_on_the_results": {"notes": ["At Au2, a coarser mesh of k-points changes the gradient by 8%.", "By Löwdin's projections in the DFT code, Au1's d orbitals hold 9.55 electrons, and dxy + dx²−y² − (dxz + dyz)/2 − dz² is +0.03, with z along the axis of Vzz; Au2's d orbitals hold 9.56 electrons, and dxy + dx²−y² − (dxz + dyz)/2 − dz² is −0.02, with z along the axis of Vzz. These counts move charge from anions to cations, so they compare only between sites with like neighbours, and to about 0.03 electron. A positive imbalance makes Vzz more positive, but uneven p orbitals, which aren't counted, often outweigh it.", "The gradient at Au1 and Au2 is less sure than the known error says. Those of linear gold(I) were 11 to 38% too small, and those of square-planar gold(III) up to 1.9 mm/s off, most of all where the measured one is near zero.", "At Sc and Hf, a coarser mesh of k-points may change the gradient by up to a quarter, or by 0.04 × 10²¹ V/m² where it is small.", "Where the asymmetry is near 1, Vzz's sign and axis say little."]}, "run_times": {"this_property": ["r²SCAN single point with electric field gradients (6 atoms, 3,264 k-points): 2.5 min on 4 vCPUs (Intel Xeon).", "r²SCAN single point with electric field gradients on a coarser k-mesh as a check (6 atoms, 1,650 k-points): 50 s on 4 vCPUs (Intel Xeon).", "r²SCAN single point (6 atoms, 720 k-points): 31 s on 4 vCPUs (AMD EPYC).", "Together these used 15 vCPU-minutes."]}}